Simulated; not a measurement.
{"formula": "Sr7Ca", "space_group": "Fm-3m", "property": "relaxed structure and formation energy", "method": {"name": "r²SCAN", "program": "dft", "known_error": "On alloys and other crystals with few anions or none in our tests, it missed measured formation enthalpies by 0.05 eV per atom and volumes by 1.5% on average. Its competing phases and elements may have used any of our builds. Put on one zero, their energies agreed within 0.13 meV per atom in nine of ten, but about one magnetic run in fifty ended in another state."}, "notes": ["A learned potential took the relaxation's first steps, and DFT finished it. No distortion of lower symmetry was looked for, except any that an order of spins or orbitals brings, so the crystal may be unstable against one.", "The hull is built from a list of measured and predicted phases of these elements, in the same method. Most of those were relaxed by a learned potential and then loosely by DFT, which in a few left the potential's cell as it was.", "The states at the Fermi level are averaged over about 0.1 eV.", "A label such as Sr1 counts that element's sites, in the structure's order.", "The formation energy is relative to fcc Sr (ferromagnetic in r²SCAN, unlike the real metal; the moments lower that metal by about 8 meV per Sr atom) and fcc Ca.", "Our list of phases has no other structure of this formula, so none was compared."], "caution": "Some of these results are doubtful; see the notes after them.", "structure": {"cell": {"a": 12.096}, "sites": [["Sr", "4a", 0, 0, 0], ["Sr", "24d", 0, 0.25, 0.25], ["Ca", "4b", 0.5, 0.5, 0.5]], "relaxed_in": "r²SCAN", "before_relaxation": {"source": "a calculated one from the Alexandria database", "space_group": "Fm-3m", "cell": {"a": 11.927}, "sites": [["Sr", "4a", 0, 0, 0], ["Sr", "24d", 0, 0.25, 0.25], ["Ca", "4b", 0.5, 0.5, 0.5]]}}, "values": {"formation_energy_eV_per_atom": 0.01, "energy_above_hull_meV_per_atom": 14, "cohesive_energy_eV_per_atom": 1.82, "band_gap_eV": 0.0, "states_at_fermi_level_per_eV_per_atom": 0.72, "unenhanced_sommerfeld_coefficient_mJ_per_K2_per_mol_of_atoms": 1.69, "density_g_per_cm3": 2.45, "volume_Å3_per_atom": 55.31, "magnetic_order": "ferromagnetic", "kind_of_order_is_decided_in_this_method": true, "net_moment_μB_per_formula_unit": 1.6, "dimensions_of_bonding": 3, "is_polar": false, "nearest_neighbours_Å": {"Sr–Ca": 4.28, "Sr–Sr": 4.28}, "neighbours": {"Sr1": "12 Sr at 4.28 Å [cuboctahedron]", "Sr2": "10 Sr at 4.28 Å and 2 Ca at 4.28 Å [cuboctahedron]", "Ca": "12 Sr at 4.28 Å [cuboctahedron]"}, "lowest_mixture_of_other_formulas": [{"formula": "Sr", "share_of_atoms": 0.625}, {"formula": "Sr2Ca", "space_group": "P-3m1", "share_of_atoms": 0.375, "formation_energy_eV_per_atom": -0.01, "structure_is_from": "our own calculations"}], "energy_above_that_mixture_meV_per_atom": 14}, "notes_on_the_results": {"notes": ["The relaxed crystal is itself among the listed phases, one from Alexandria.", "DFT often gives a metal weak moments that the real one lacks, so this one's may not be real."]}, "run_times": {"relaxation_and_ground_state": ["The learned potential PET-MAD, first guess at the structure, which DFT may not use (8 atoms): 16 s on 4 vCPUs (AMD EPYC).", "r²SCAN single point, 8 runs (8 atoms): from 6 s (4×4×4 k-mesh, light settings) to 20 s (4×4×4 k-mesh, spin-polarised, light settings) on 4 vCPUs (AMD EPYC), summing to 2.0 min.", "r²SCAN single point (16 atoms, 32 k-points, spin-polarised, light settings): 23 s on 16 vCPUs (AMD EPYC).", "r²SCAN relaxation, 4 runs (8 atoms, 4 steps): from 8 s (6×6×6 k-mesh) to 24 s (6×6×6 k-mesh, spin-polarised) on 16 vCPUs (AMD EPYC), summing to 72 s.", "r²SCAN single point with band energies (8 atoms, 6×6×6 k-mesh, bands at 29 k-points, spin-polarised): 16 s on 16 vCPUs (AMD EPYC).", "Together these used 39 vCPU-minutes."]}}